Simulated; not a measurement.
{"formula": "Rb3NaHg2H8", "space_group": "P-3m1", "property": "effective masses", "method": {"name": "r²SCAN without spin–orbit coupling or phonons, as the bare bands' conductivity masses, averaged over each edge's carriers at 300 K", "program": "The DFT code and BoltzTraP2 26.3.1", "known_error": "In our tests against HSE06 with spin–orbit coupling, r²SCAN's mean masses were 8% off for the electrons of 12 semiconductors and 13% off for the holes of nine, which were mostly too light."}, "notes": ["A carrier's mass is the harmonic mean over directions.", "The distance to the next band is the least at one k-point, among the states within 0.1 eV of the edge.", "Spin–orbit coupling on its heavy atoms can change the masses markedly.", "Coordinates of k are in the reciprocal axes of the conventional cell.", "The remaining notes are on the crystal's structure and ground state.", "The gap in r²SCAN is typically 20 to 30% too narrow, by our tests."], "structure": {"cell": {"a": 6.128, "c": 8.129}, "sites": [["Rb", "1a", 0, 0, 0], ["Rb", "2d", "1/3", "2/3", 0.3257], ["Na", "1b", 0, 0, 0.5], ["Hg", "2d", "1/3", "2/3", 0.7676], ["H", "2d", "1/3", "2/3", 0.9803], ["H", "6i", 0.1763, 0.8237, 0.6741]], "relaxed_in": "r²SCAN", "starting_structure": "a calculated one from the Alexandria database"}, "values": {"electron_mass_mₑ": 0.46, "electron_masses_by_direction_mₑ": {"in the ab plane": 0.33, "along c": 2.8}, "electron_density_of_states_mass_mₑ": 0.88, "effective_density_of_conduction_states_at_300_K_per_cm3": 2.1e+19, "conduction_bottom_at": "near k = (0, 0, 0.13)", "distance_to_the_next_conduction_band_eV": 0.62, "hole_mass_mₑ": 1.8, "hole_masses_by_direction_mₑ": {"in the ab plane": 2.8, "along c": 1.0}, "hole_density_of_states_mass_mₑ": 4.8, "effective_density_of_valence_states_at_300_K_per_cm3": 2.6e+20, "valence_top_at": "near k = (0.08, 0.08, 0)", "distance_to_the_next_valence_band_eV": 0.02}, "ground_state": {"method": "r²SCAN", "program": "dft", "energy_above_hull_meV_per_atom": 25, "magnetic_order": "none"}, "run_times": {"this_property": ["r²SCAN single point with band energies, 3 runs (14 atoms, 36 k-points): from 7 s (bands at 2 k-points) to 14 s (bands at 57 k-points) on 4 vCPUs (Intel Xeon), summing to 32 s.", "r²SCAN single point with band energies, 4 runs (14 atoms, 36 k-points): from 12 s to 24 s (both of those: bands at 320 k-points) on 16 vCPUs (Intel Xeon), summing to 66 s.", "BoltzTraP2, band interpolation and Boltzmann transport (14 atoms, 6 bands, 513 irreducible k-points): 18 s on 4 vCPUs (Intel Xeon).", "Together these used 21 vCPU-minutes."]}}